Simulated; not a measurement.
{"formula": "Zr2MoO6", "space_group": "P-1", "property": "surface energy and band edges", "of": {"face": "(2 0 1)", "termination": "Zr2MoO6, with Zr2MoO6 at 1.67 Å beneath it as cut"}, "method": {"name": "r²SCAN+U (U = 2.7 eV on Mo) on a slab", "program": "dft", "known_error": "Magnets with a gap are untested, and on ten faces of other crystals ionisation energies were on average 0.8 eV too low in r²SCAN and 0.4 eV off in HSE06, and up to 1.7 and 1.1 too low. No slab in those tests had a U."}, "notes": ["The slab was started in the crystal's magnetic order, and no other was tried at the face.", "The band edges are the crystal's own, and leave out the face's states in the gap.", "The moments are sizes, for each element's outermost atoms, however deep those lie. Each is within a sphere whose radius is about 0.4 of its atom's shortest bond, so a change in that bond at the face changes the value by that alone.", "The cut breaks 13.0 Zr–O (2.09 to 2.21 Å) and 6.5 Mo–O (2.01 to 2.13 Å) bonds per nm², for the two new faces together.", "The slab is bare and stoichiometric. A learned potential (PET-OMat) chose its cut and starting positions, from which r²SCAN+U relaxed it, with its middle held. A reconstruction may have been missed.", "The remaining notes are on the crystal's structure and ground state.", "The gap in r²SCAN+U may be too narrow, but a U on Mo or W can also open a gap in a crystal that is really a metal.", "r²SCAN+U can choose the wrong magnetic order, or give one to a crystal that really has none."], "caution": "Some of these results are doubtful; see the notes after them.", "structure": {"cell": {"a": 3.333, "b": 4.072, "c": 7.944, "alpha": 75.59, "beta": 78.69, "gamma": 89.79}, "sites": [["Zr", "2i", 0.3229, 0.3294, 0.3435], ["Mo", "1a", 0, 0, 0], ["O", "2i", 0.1163, 0.7931, 0.791], ["O", "2i", 0.2657, 0.7552, 0.4648], ["O", "2i", 0.4239, 0.7324, 0.1171]], "relaxed_in": "r²SCAN+U (U = 2.7 eV on Mo)", "starting_structure": "a calculated one from the Alexandria database", "slab": {"atoms": 99, "thickness_A": 18.3, "surface_cell": {"a": 4.07, "b": 15.07, "gamma": 90.5}}}, "values": {"surface_energy_J_per_m2": 1.86, "ionisation_energy_eV": 4.16, "electron_affinity_eV": 2.67, "gap_at_face_eV": 1.08, "filled_surface_states_above_valence_top_eV": 0.28, "empty_surface_states_below_conduction_bottom_eV": 0.13, "tensile_surface_stress_averaged_over_directions_N_per_m": 1.5, "outer_atoms_move_out_from_slab_middle_A": {"O": {"least": -0.07, "greatest": 0.26}, "Zr": -0.1, "Mo": -0.31}, "moment_within_spheres_of_topmost_atoms_μB": {"Mo": 0.49}, "their_moment_within_spheres_in_the_crystal_μB": {"Mo": 1.15}}, "ground_state": {"method": "r²SCAN+U", "program": "dft", "energy_above_hull_meV_per_atom": 74, "magnetic_order": "ferromagnetic", "kind_of_order_is_decided_in_this_method": false}, "notes_on_the_results": {"notes": ["A calculation of the band edges in HSE06 failed.", "In the slab's middle, the orbitals that have a U started from the crystal's own filling. Near its faces they went on from a thinner slab's, which had started from that too. The free atoms were slightly shaken. Some or all of the outer Mo ions ended in another filling than the crystal's. The outer ions' other fillings weren't searched, and one may lie lower.", "The remaining notes are on the crystal's structure and ground state.", "The magnetic order is undecided, since the lowest states are too close to rank with confidence.", "The gap depends on the order: in r²SCAN+U and on the same k-points, another state, with opposed spins and no net moment, has a gap that is 0.15 eV wider.", "A U works against bonds between atoms of Mo or W, and favours moments in their place. In this crystal, atoms of Mo or W have moments, and their polyhedra share edges or faces. Not all such neighbours really bond. But if these do, their moments, their couplings and the gap may be false, and a form with shorter bonds may be more stable. An oxide may also seem much more stable than it is: of 36 with such moments, the U lowered the energy above the hull in 28, and by over 100 meV per atom in 11."]}, "run_times": {"this_property": ["The learned potential PET-OMat, first guess at the structure, which DFT may not use (9 atoms): 9 s on 4 vCPUs (AMD EPYC).", "The learned potential PET-OMat, screening and relaxations of candidate slabs, 3 runs (at most 96 atoms): from 60 s (1 face) to 4.2 min (13 faces) on 16 vCPUs (AMD EPYC), summing to 6.7 min.", "r²SCAN+U relaxation in a fixed cell, 12 runs (spin-polarised): from 18 s (9 atoms, 150 k-points, 6 steps) to 14 min (99 atoms, 12 k-points, cell with vacuum, 11 steps) on 16 vCPUs (AMD EPYC), summing to 30 min.", "r²SCAN+U single point, 2 runs (9 atoms, spin-polarised): 17 s (168 k-points) and 17 s (150 k-points) on 4 vCPUs (AMD EPYC).", "r²SCAN+U single point, 13 runs (spin-polarised): from 6 s (9 atoms, 294 k-points) to 3.7 min (99 atoms, 14 k-points, cell with vacuum) on 16 vCPUs (AMD EPYC), summing to 15 min.", "r²SCAN+U single point with band energies, 3 runs (spin-polarised, cell with vacuum): from 2.2 min (54 atoms, 27 k-points, bands at 29 k-points) to 7.0 min (99 atoms, 14 k-points, bands at 26 k-points) on 16 vCPUs (AMD EPYC), summing to 15 min.", "r²SCAN+U single point with band energies (9 atoms, 80 k-points, bands at 1 k-point, spin-polarised): 11 s on 4 vCPUs (AMD EPYC).", "HSE06 single point with band energies, 2 runs (9 atoms, 80 k-points, bands at 3 k-points, spin-polarised): 24 to 29 s each on 16 vCPUs (AMD EPYC).", "PBEsol+U single point, 2 runs (9 atoms, 32 k-points, spin-polarised): 6 s each on 4 vCPUs (AMD EPYC).", "PBEsol+U search for the lowest filling of the orbitals (9 atoms, 32 k-points, spin-polarised, light settings): 17 s on 4 vCPUs (AMD EPYC).", "HSE06 single point (36 atoms, 10 k-points, spin-polarised, cell with vacuum): 1.8 h on 16 vCPUs (AMD EPYC).", "HSE06 single point, unfinished, 2 runs (spin-polarised, cell with vacuum): 5.0 h (54 atoms, 9 k-points) and 5.3 h (63 atoms, 8 k-points) on 16 vCPUs (AMD EPYC).", "Together these used 211 vCPU-hours.", "These runs were for 3 cuts of its faces together."]}}